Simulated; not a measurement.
{"formula": "ZrTi2Sb", "space_group": "Cmcm", "property": "Bader charges", "method": {"name": "r²SCAN, with Bader's analysis of the density", "program": "our DFT code", "known_error": "In our tests on over 100 crystals, our DFT code's and VASP's mean charges of an element differed by 0.01 e in the median, and by about 0.3 e at most, in perchlorates, where our DFT code's match a calculation with all the electrons."}, "notes": ["A Bader charge is not an oxidation state: in a salt it's usually smaller, and in an alloy it also counts how the atoms share the space.", "Our own script averages the atoms' charges, and gives any maximum of the density on a bond between two like atoms of a non-metal or metalloid to those atoms.", "Electrons between the atoms, as in an electride, count as an atom's unless the density has a maximum there.", "The values leave out spin–orbit coupling.", "The remaining notes are on the crystal's structure and ground state.", "r²SCAN can give a metal moments that are too large, or that the real one lacks, and can choose the wrong order."], "values": {"mean_charges_e": {"Zr": 1.19, "Ti": 0.36, "Sb": -1.92}, "mean_basin_volumes_Å3": {"Zr": 17.6, "Ti": 15.7, "Sb": 30.9}}, "structure": {"cell": {"a": 3.961, "b": 20.368, "c": 3.966}, "sites": [["Zr", "4c", 0, 0.1987, 0.25], ["Ti", "4c", 0, 0.5535, 0.25], ["Ti", "4c", 0, 0.9469, 0.25], ["Sb", "4c", 0, 0.344, 0.25]], "relaxed_in": "r²SCAN", "starting_structure": "a calculated one from the Alexandria database"}, "ground_state": {"method": "r²SCAN", "program": "our DFT code", "energy_above_hull_meV_per_atom": 0, "magnetic_order": "antiferromagnetic"}, "run_times": {"this_property": ["Our DFT code, r²SCAN single point with Bader charges (8 atoms, 560 k-points, spin-polarised): 71 s on 16 vCPUs (AMD EPYC)."]}}